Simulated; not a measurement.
{"formula": "Ca2Mn2O2SeS", "space_group": "Cm", "property": "orbital make-up of the electronic states", "method": {"name": "r²SCAN, with Löwdin's projections of the states", "program": "our DFT code", "known_error": "In our tests on 61 crystals, our DFT code and VASP agreed within 0.05 eV on a centre and 1 point on a share nine times in ten, but another choice of orbitals often changes a share by 10 to 60% of itself, and typically moves a centre by 0.1 eV, or by 0.3 for an early metal's d and 0.7 for a metal's p."}, "notes": ["Our DFT code projects the states on free atoms' orbitals, made orthogonal by Löwdin's method, and our own script averages over energy, so counts and shares are approximate.", "A shell's centre is the mean energy of the middle 80% of its filled states, over all its element's atoms, and its marks are the means around their 10% and 90% points. Its count includes its share of the bonds, so a formally empty shell has one too.", "What a shell has below the lowest energy that is counted, as in the 2s bands of N, O and F, is left out, so its count can be short.", "Energies are from the valence-band top, and states are counted down to −12 eV. A shell may have gaps between its marks, so its centre is a mean and needn't be a level. Weight in a distant band can pull a mark far out, and the centre too.", "The shares of the highest filled and the lowest empty state are means over any states that are degenerate with them. Those within 0.3 eV can differ, since a flatter band nearby can outweigh that state.", "The rest of the states lies in shells that aren't named, such as most elements' outer s, or in no orbital, as between the atoms. At the lowest empty state it is so large that the named shells are a poor description. Most metals' empty p shells aren't projected on, so their neighbours' counts and shares take in part of that weight.", "The empty d shell of Ca is projected on for the shares, and not for the counts.", "The d shell of Ca is wide enough to take in part of the neighbours' states, so its weight in the filled states can be too high.", "These states are calculated without spin–orbit coupling, which would split Se 4p.", "The remaining notes are on the crystal's structure and ground state.", "r²SCAN can choose the wrong magnetic order, or give one to a crystal that really has none."], "caution": "The crystal's structure or ground state is in some doubt; see the notes after the results.", "structure": {"cell": {"a": 13.447, "b": 3.821, "c": 5.857, "beta": 89.86}, "sites": [["Ca", "2a", 0, 0, 0], ["Ca", "2a", 0.3273, 0, 0.4977], ["Mn", "2a", 0.6029, 0, 0.596], ["Mn", "2a", 0.711, 0, 0.115], ["O", "2a", 0.5892, 0, 0.9367], ["O", "2a", 0.7339, 0, 0.4481], ["Se", "2a", 0.3263, 0, 0.9927], ["S", "2a", -0.0029, 0, 0.4937]], "relaxed_in": "r²SCAN", "starting_structure": "a calculated one from the Open Quantum Materials Database"}, "values": {"filled_shells": {"Mn 3d": {"electrons_per_atom": 5.3, "centre_eV": -2.12, "lower_mark_eV": -4.3, "upper_mark_eV": -0.4}, "O 2p": {"electrons_per_atom": 5.3, "centre_eV": -3.68, "lower_mark_eV": -4.9, "upper_mark_eV": -1.1}, "Se 4p": {"electrons_per_atom": 5.3, "centre_eV": -2.48, "lower_mark_eV": -4.0, "upper_mark_eV": -0.7}, "S 3p": {"electrons_per_atom": 5.3, "centre_eV": -2.79, "lower_mark_eV": -4.2, "upper_mark_eV": -0.9}}, "shares_within_0.3_eV_of_the_valence_band_top_percent": {"Mn 3d": 49, "Se 4p": 19, "O 2p": 18, "S 3p": 7, "Ca 3d": 3, "the rest": 4}, "shares_within_0.3_eV_of_the_conduction_band_bottom_percent": {"Mn 3d": 52, "Ca 3d": 25, "O 2p": 2, "Se 4p": 2, "S 3p": 1, "the rest": 20}, "shares_of_the_highest_filled_state_percent": {"Mn 3d": 48, "Se 4p": 23, "O 2p": 20, "Ca 3d": 2, "S 3p": 1, "the rest": 5}, "shares_of_the_lowest_empty_state_percent": {"Mn 3d": 28, "Ca 3d": 16, "O 2p": 2, "Se 4p": 1, "the rest": 52}}, "ground_state": {"method": "r²SCAN", "program": "our DFT code", "energy_above_hull_meV_per_atom": 0, "magnetic_order": "antiferromagnetic"}, "notes_on_the_results": {"notes": ["The remaining notes are on the crystal's structure and ground state.", "Without a U, the gap in r²SCAN of a compound with moments on an open d shell can be several times too narrow."]}, "run_times": {"this_property": ["Our DFT code, r²SCAN single point with density of states, 2 runs (16 atoms, 80 k-points, 720-point k-mesh for the density of states, spin-polarised): 3.5 to 4.4 min each on 16 vCPUs (AMD EPYC).", "Of these, the runs added for the analysis of the shells (methods run: r²SCAN) used 57 vCPU-minutes.", "Of these, the runs added for the analysis of the band edges (methods run: r²SCAN) used 70 vCPU-minutes.", "A calculation may also rest on runs that weren't added for it."]}}